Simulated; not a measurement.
{"formula": "Rb2CuVS4", "space_group": "Fddd", "property": "an insulator's quasiparticle gap, with spin–orbit coupling", "method": {"name": "G₀W₀ with spin–orbit coupling, starting from the crystal as relaxed in r²SCAN+rVV10", "program": "dft", "run_in": "G₀W₀ with spin–orbit coupling", "as_run": ["G₀W₀ from r²SCAN, by the DFT code, on the structure that r²SCAN+rVV10 relaxed in the DFT code, with the screening's full dependence on frequency and without phonons. Each band edge is then moved as spin–orbit coupling moves it in r²SCAN."], "by_quantity": ["band gap, least direct gap: G₀W₀ from r²SCAN, plus r²SCAN's shift by spin–orbit coupling"], "in_general": "One step of many-body perturbation theory corrects the band edges, usually r²SCAN's. With elements beyond Ni, each then moves as spin–orbit coupling moves it in r²SCAN. Excitons and phonons are left out. On 23 heavy-atom crystals it missed measured gaps by 0.2 eV on average and 0.9 at worst, mostly too wide. Beyond those, CsF's was 0.8 too narrow. Copper's filled d levels make gaps about 1 eV too narrow, probably partly because our basis is incomplete. The DFT code calculates the quasiparticle levels, and r²SCAN's with and without the coupling. Our own scripts extrapolate the first in plane waves and k-points, interpolate them onto the crystal's denser bands, and add the coupling's effect.", "caveats": ["No parameter was fitted to measurement, but r²SCAN is G₀W₀'s usual start here because it came nearest to measured gaps in tests, which may have included this crystal."]}, "notes": ["G₀W₀ from r²SCAN, by the DFT code, on the structure that r²SCAN+rVV10 relaxed in the DFT code, with the screening's full dependence on frequency and without phonons. Each band edge is then moved as spin–orbit coupling moves it in r²SCAN."], "caution": "Some of these results are doubtful; see the notes after them.", "structure": {"origin_choice": 2, "cell": {"a": 5.405, "b": 13.221, "c": 23.186}, "sites": [["Rb", "16g", 0.125, 0.125, 0.4462], ["Cu", "8a", 0.125, 0.125, 0.125], ["V", "8b", 0.125, 0.125, 0.625], ["S", "32h", 0.1073, 0.2801, 0.9286]], "relaxed_in": "r²SCAN+rVV10", "starting_structure": "a measured one from the Crystallography Open Database"}, "values": {"band_gap_by_G₀W₀_plus_r²SCAN's_shift_by_spin–orbit_coupling_in_eV": 2.48, "least_direct_gap_by_G₀W₀_plus_r²SCAN's_shift_by_spin–orbit_coupling_in_eV": 2.75, "excess_of_the_least_direct_gap_over_the_band_gap_by_G₀W₀_plus_r²SCAN's_shift_by_spin–orbit_coupling_in_eV": 0.26}, "notes_on_the_results": {"notes": ["Band gap in G₀W₀, with spin–orbit coupling: 2.48 eV, indirect, from a point near k = (0.5, 0, 0.17) to Γ. The least direct gap is 2.75 eV, at a point near k = (0.47, 0, 0). Here k is in the reciprocal axes of the conventional cell. Without the coupling the band gap is 2.49 eV. The steps and the error that follow are of that gap.", "In r²SCAN without rVV10, G₀W₀'s two edge states lie 1.47 eV apart. With bare exact exchange in place of r²SCAN's exchange and correlation they would lie 11.9 eV apart, so screening takes back 9.4 eV. The quasiparticles' weights Z are 0.71 at the top and 0.70 at the bottom.", "Convergence: 40 k-points, with the screening and the empty bands cut off at 100 eV, give an unconverged 2.80 eV. Extrapolating the mesh, from 15 and 40 points, changes that by 0.00 eV. Extrapolating the basis, by runs with harder PAW files and cutoffs of up to 260 eV on a coarser mesh, and by a remainder that is fitted to higher cutoffs in small cells, changes it by −0.31 eV. An edge lies between the mesh's points, where the correction is interpolated. The numerical error is about ±0.07 eV, mostly from the basis."], "on_the_method": {"caveats": ["An edge lies between the mesh's points, where the correction is interpolated. The numerical error is about ±0.07 eV, mostly from the basis."], "uncertainty_of_the_calculation": {"band gap": "0.07 eV"}}}, "run_times": {"this_calculation": ["G₀W₀@r²SCAN quasiparticle energies with their ground state, 2 runs (16 atoms): 27 s (3 k-points, 2,067 bands, 165 eV screening cutoff) and 47 s (15 k-points, 1,015 bands, 100 eV screening cutoff) on 16 vCPUs.", "G₀W₀@r²SCAN quasiparticle energies with their ground state, 2 runs (16 atoms): 65 s (40 k-points, 1,015 bands, 100 eV screening cutoff) and 89 s (3 k-points, 4,017 bands, 260 eV screening cutoff) on 60 vCPUs (AMD EPYC).", "G₀W₀@r²SCAN quasiparticle energies with their ground state, 2 runs (16 atoms, 3 k-points): 14 s (1,015 bands, 100 eV screening cutoff) and 33 s (1,086 bands, 105 eV screening cutoff) on 4 vCPUs (AMD EPYC).", "r²SCAN+rVV10 single point with band energies, 2 runs (16 atoms, 20 k-points, bands at 4 k-points): 8 s each on 4 vCPUs (AMD EPYC).", "r²SCAN single point (16 atoms, 20 k-points): 7 s on 4 vCPUs (AMD EPYC).", "r²SCAN single point (16 atoms, 160 k-points): 9 s on 16 vCPUs (AMD EPYC).", "r²SCAN single point with band energies (16 atoms, 20 k-points, bands at 44 k-points): 10 s on 16 vCPUs (AMD EPYC).", "r²SCAN single point with band energies, 4 runs (16 atoms, 20 k-points): from 7 s (bands at 7 k-points) to 11 s (bands at 29 k-points) on 4 vCPUs (AMD EPYC), summing to 32 s.", "r²SCAN+SOC single point with band energies (16 atoms, 20 k-points, with a search for the band edges over many further k-points): 23 s on 16 vCPUs (AMD EPYC).", "Together these used 3.2 vCPU-hours."]}}